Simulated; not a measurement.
{"material": "amorphous Si₈₇Ca₁₃ oxynitride with 66% N", "nominal_atomic_percent": {"Ca": 5.4, "N": 38.57, "O": 19.87, "Si": 36.16}, "how_its_cells_were_made": "The learned potential PET-MAD-S 1.6 cooled 6 melts of about 100 atoms (starting temperature 3200 to 4100 K) at 70 to 90 K/ps, with its pressure corrected to DFT's, to 45% of their starting temperature, and then to 300 K in a few ps. VASP, in r²SCAN+rVV10 without spin, then relaxed each glass's atoms and volume at 0 K. Springs kept the hot anions from pairing. So fast a quench leaves more disorder than a real glass has, and the composition may really crystallise or unmix.", "cells": 6, "density": {"method": "The volume that VASP's r²SCAN+rVV10 gave after the learned potential's quench.", "known_error": "It was 4% from the measured density (root mean square) in 45 oxide glasses and dense films.", "g_per_cm3": 2.81}, "thermal_conductivity": {"method": "Calculated by the harmonic theory of Allen and Feldman, in r²SCAN+rVV10 without spin, by our plane-wave PAW DFT code. That relaxed each cell's atoms again at its volume, to 0.003 eV/Å, and found its force constants by perturbation theory, at 500 eV and Γ. They were interpolated to 4×4×4 wavevectors, with the long-ranged forces of the Born charges. A mode's diffusivity sums its couplings to the others by the heat flux, and we gave that sum's delta function a Gaussian's standard deviation of 1.6 to 1.7 meV, which is four spacings of the lower half of the modes. The modes have Bose–Einstein statistics, and the structure is frozen at every temperature. Anharmonicity, the long free paths of sound waves, any electrons' heat and a film's interfaces are left out.", "known_error": "It usually reads low, and it failed its check on films. For about 55 bulk oxide glasses at room temperature, it gave a median 0.8 of the measured value, and 0.65 to 1.1 for eight in ten. About a quarter of those were measured as diffusivities, which we multiplied by our own heat capacities. For 19 oxide and nitride films the median was 0.8 too, but that range was 0.5 to 1.6, and it predicted the changes between one laboratory's films no better than assuming none. In–Zn and In–Ga–Zn oxides read 0.45 to 0.75, and no oxide of Hf or Zr could be checked. Other temperatures are nearly unchecked, and the cold values can be much lower still, as Si₃N₄'s was at 100 K.", "numerical_tests": "In tests on three to fourteen oxide cells each, other k-points, a higher cutoff or HSE06 moved the value at 300 K by under 2%. Twice the atoms moved Al₂O₃'s by 2%, and SiO₂'s by −1 ± 8%. VASP's force constants, with our own sum, agreed within 3% in two cells.", "cautions": ["Some of these results are doubtful; see the notes after them."], "at_300_k_w_per_m_k": 1.1, "its_standard_error_over_the_cells": 0.02, "by_cell_at_300_k_w_per_m_k": {"1": 1.07, "2": 1.19, "3": 1.05, "4": 1.11, "5": 1.08, "6": 1.11}, "thermal_diffusivity_at_300_k_mm2_per_s": 0.561, "by_temperature_w_per_m_k": {"100 K": 0.438, "150 K": 0.681, "200 K": 0.863, "250 K": 0.999, "300 K": 1.1, "400 K": 1.24, "500 K": 1.33, "600 K": 1.38}, "notes_on_the_results": {"cautions": ["In cell 5, halving or doubling the Gaussian changes the value at 100 K by 10%."]}}, "minimum_thermal_conductivity": {"method": "Cahill and Pohl's formula, for comparison, with the speeds of sound from Voigt's averages of VASP's r²SCAN+rVV10 elastic constants. For those a learned potential proposed how the ions follow a strain.", "known_error": "For about 75 oxides and nitrides, the value at 300 K was a median 1.0 times the measured one, and 0.7 to 1.6 for eight in ten. Such cells' Young's moduli average about a fifth under the measured ones, so the speeds are probably a tenth low.", "longitudinal_and_transverse_speeds_km_per_s": [8.31, 4.81], "at_300_k_w_per_m_k": 1.4, "at_high_temperature_w_per_m_k": 1.9}, "thermodynamics": {"method": "Our harmonic sums over the same r²SCAN+rVV10 modes of our DFT code, at constant volume.", "known_error": "They weren't checked against measurements. They leave out anharmonicity, expansion, the glass transition and the configurational entropy.", "heat_capacity_j_per_g_k": {"100 K": 0.204, "150 K": 0.354, "200 K": 0.487, "250 K": 0.602, "300 K": 0.698, "400 K": 0.842, "500 K": 0.938, "600 K": 1.0}, "vibrational_entropy_at_300_k_j_per_k_and_mole_of_atoms": 12.1, "zero_point_energy_mev_per_atom": 105.0}, "vibrations": {"method": "Our sums over the same harmonic r²SCAN+rVV10 modes and Allen–Feldman diffusivities of our DFT code, with the cells pooled. A participation ratio is 1 where all atoms share a mode's energy equally.", "known_error": "They weren't checked against measurements. In four cells of various glasses, VASP's wavenumbers agreed within about 5 cm⁻¹ (root mean square). So small a cell describes the lowest band poorly, and overstates a localised mode's participation ratio.", "columns": ["per cent of the modes", "their mean diffusivity in mm²/s", "per cent of the conductivity at 300 K", "their mean participation ratio at Γ", "per cent of the infrared intensity at Γ, by the Born charges of every cell"], "by_wavenumber_per_cm": {"0 to 100": [2.5, 1.249, 9.4, 0.14, 0.2], "100 to 200": [10.1, 0.754, 22.1, 0.33, 1.1], "200 to 300": [12.3, 0.668, 22.2, 0.45, 1.8], "300 to 400": [13.3, 0.604, 19.5, 0.5, 3.6], "400 to 500": [11.9, 0.489, 12.4, 0.47, 7.3], "500 to 600": [7.9, 0.375, 5.2, 0.41, 5.0], "600 to 700": [7.5, 0.31, 3.4, 0.34, 6.4], "700 to 800": [8.2, 0.226, 2.1, 0.29, 14.6], "800 to 900": [7.9, 0.212, 1.5, 0.24, 18.3], "900 to 1000": [6.8, 0.228, 1.0, 0.19, 21.4], "1000 to 1100": [6.3, 0.242, 0.8, 0.17, 12.1], "1100 to 1200": [4.2, 0.222, 0.4, 0.12, 6.1], "1200 to 1300": [1.1, 0.073, 0.0, 0.03, 1.9], "1300 to 1400": [0.1, 0.038, 0.0, 0.02, 0.3]}}, "dielectric_response": {"method": "Perturbation theory in r²SCAN+rVV10 by our DFT code, on a shifted 2×2×2 mesh, with the ions' part from the harmonic modes at Γ. One soft mode can dominate that part in a cell, so these are medians over every cell.", "known_error": "These weren't themselves checked against measurements. In 356 oxide cells both constants were a median 2% above those of a method in VASP, whose static constant erred by about 25% against measured oxides. That one was 1.6 to 1.8 times too high for five of nine films with much La or Zr, and only 0.4 to 0.6 of the four highest measured constants, those of Nb₂O₅, SrTa₂O₆, LaLuO₃ and a bismuth borate.", "electronic_dielectric_constant": 3.43, "static_dielectric_constant": 7.84, "mean_born_charges_e": {"Ca": 2.41, "N": -2.3, "O": -1.96, "Si": 3.16}}, "run_times": ["r²SCAN+rVV10 relaxation, perturbation theory with a field and Allen–Feldman sums in our DFT code, 6 runs (99 to 103 atoms): 345 to 428 s each on 16 vCPUs (AMD EPYC, Intel Xeon)."]}